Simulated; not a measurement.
{"formula": "C10H13NO3", "space_group": "P-1", "property": "spin–orbit splittings at the band edges", "method": {"name": "r²SCAN with spin–orbit coupling", "program": "dft", "known_error": "In our tests on 11 semiconductors with no atom heavier than tellurium, r²SCAN's split-off energies were typically 5% under the measured ones (in Carrier and Wei, arXiv:cond-mat/0403409), while its gaps are usually too narrow, and its spin splittings have had only one test against measurement (Sakano et al., arXiv:1205.3005)."}, "notes": ["The bands, and so the gap, were made self-consistent with spin–orbit coupling, with no atom moved.", "The crystal has an inversion, which with time reversal keeps every level twofold, so no band's spins are split.", "Coordinates of k are in the reciprocal axes of the conventional cell.", "The remaining notes are on the crystal's structure and ground state.", "In a crystal of molecules, the gap in r²SCAN+rVV10 was typically 35 to 45% narrower than by G₀W₀ in our tests."], "values": {"r²SCAN_gap_without_the_coupling_eV": 2.69, "r²SCAN_gap_with_the_coupling_eV": 2.69, "valence_top_at": "zone-boundary point k = (0, 0.5, 0)", "conduction_bottom_at": "zone-boundary point k = (0, 0.5, 0)", "valence_spin_splitting_meV": 0, "valence_spin_splitting_coefficient_α_eV_Å": 0, "conduction_spin_splitting_meV": 0, "conduction_spin_splitting_coefficient_α_eV_Å": 0}, "structure": {"cell": {"a": 7.079, "b": 7.04, "c": 9.44, "alpha": 85.18, "beta": 88.06, "gamma": 80.2}, "sites": [["C", "2i", 0.0456, 0.1332, 0.1925], ["C", "2i", 0.0644, 0.0477, 0.3355], ["C", "2i", 0.0588, 0.719, 0.0195], ["C", "2i", 0.1174, 0.767, 0.8791], ["C", "2i", 0.1381, 0.2083, 0.9714], ["C", "2i", 0.1829, 0.6111, 0.1338], ["C", "2i", 0.2604, 0.4069, 0.4916], ["C", "2i", 0.2798, 0.2075, 0.8561], ["C", "2i", 0.3163, 0.7218, 0.8196], ["C", "2i", 0.3461, 0.2687, 0.6116], ["H", "2i", 0.0689, 0.9364, 0.5993], ["H", "2i", 0.1114, 0.5035, 0.1936], ["H", "2i", 0.1239, 0.3732, 0.46], ["H", "2i", 0.2198, 0.7075, 0.2096], ["H", "2i", 0.238, 0.5568, 0.5192], ["H", "2i", 0.3167, 0.5381, 0.0884], ["H", "2i", 0.3302, 0.0421, 0.1192], ["H", "2i", 0.3602, 0.5664, 0.8112], ["H", "2i", 0.3582, 0.3942, 0.3996], ["H", "2i", 0.3305, 0.7942, 0.7139], ["H", "2i", 0.3765, 0.1199, 0.5816], ["H", "2i", 0.418, 0.7669, 0.889], ["H", "2i", 0.4788, 0.304, 0.649], ["O", "2i", 0.2168, 0.9619, 0.3854], ["O", "2i", 0.2068, 0.275, 0.7295], ["O", "2i", 0.4506, 0.1499, 0.8752], ["N", "2i", 0.1981, 0.1222, 0.1]], "relaxed_in": "r²SCAN+rVV10", "starting_structure": "a measured one from the Crystallography Open Database"}, "ground_state": {"method": "r²SCAN+rVV10", "program": "dft", "energy_above_hull_meV_per_atom": 163, "magnetic_order": "none"}, "notes_on_the_results": {"notes": ["Without the coupling, neither edge is a threefold level that lies clear of the other bands, so no split-off energy is given.", "The remaining notes are on the crystal's structure and ground state.", "Its volume ends 11% smaller and its cell's c ends 6% shorter than in the measured structure from which it began. The calculation leaves out thermal and zero-point expansion."]}, "run_times": {"this_property": ["r²SCAN single point, 2 runs (54 atoms): 6 s (24 k-points) and 16 s (90 k-points) on 16 vCPUs (AMD EPYC).", "r²SCAN single point with band energies, 2 runs (54 atoms, 24 k-points): 8 s (bands at 22 k-points) and 18 s (bands at 91 k-points) on 16 vCPUs (AMD EPYC).", "r²SCAN+SOC single point with band energies (54 atoms, 24 k-points, with a search for the band edges over many further k-points): 26 s on 16 vCPUs (AMD EPYC).", "Together these used 20 vCPU-minutes."]}}